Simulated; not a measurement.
{"formula": "Y6NpO12", "space_group": "R-3", "property": "electric field gradients and quadrupole couplings", "method": {"name": "r²SCAN+U (U = 1 eV on Np)", "program": "dft", "known_error": "In our tests on 74 crystals, none a known magnet or with a U, 83 quadrupole couplings lay typically 10% from the measured ones, but small ones can be far off, and in four salts with nearly degenerate d orbitals Fe's Mössbauer splittings were mostly 1.6 to 3 times too large."}, "notes": ["The gradients are for atoms at rest. Vzz is the tensor's principal value of largest size. A coupling is the size of eQVzz/h, for the isotope's tabulated quadrupole moment Q (Stone, IAEA, INDC(NDS)-0833, 2021). A site's number counts its element's sites in the structure's order.", "Spin–orbit coupling is left out, which can move the gradients at and beside Np. In our tests it moved some heavy elements' by next to nothing, and Bi's in Bi₂Se₃ by over half.", "The gradients are those of the magnetic state, whose order, uneven filling of the orbitals or slight distortion can give a site a gradient or an asymmetry that the structure's symmetry forbids. Where it makes a site's atoms differ, the largest is given. An NQR line leaves out the hyperfine field of that order, which would split it.", "The remaining notes are on the crystal's structure and ground state.", "The ground state's moments on neptunium are the spins alone, without the orbital moments that spin–orbit coupling brings. The real moments on neptunium, and their order, may be quite different, or they may vanish.", "With spin–orbit coupling a gap in r²SCAN+U is usually too narrow, so it needn't be nearer the real one than the gap without.", "r²SCAN+U can choose the wrong magnetic order, or give one to a crystal that really has none."], "caution": "The crystal's structure or ground state is in some doubt; see the notes after the results.", "values": {"sites": {"Y": {"Vzz_1e21_V_per_m2": -11.1, "asymmetry": 0.35}, "Np": {"Vzz_1e21_V_per_m2": null}, "O1": {"Vzz_1e21_V_per_m2": 2.18, "asymmetry": 0.73, "Vzz_axis": "at 87° to its shortest bond (to Y)", "isotope": "17O", "quadrupole_coupling_size_MHz": 1.35, "highest_NQR_line_MHz": 0.374}, "O2": {"Vzz_1e21_V_per_m2": 2.02, "asymmetry": 0.55, "Vzz_axis": "towards a neighbouring Np", "isotope": "17O", "quadrupole_coupling_size_MHz": 1.25, "highest_NQR_line_MHz": 0.356}}}, "structure": {"cell": {"a": 9.914, "c": 9.384}, "sites": [["Y", "18f", 0.0384, 0.2516, 0.6418], ["Np", "3a", 0, 0, 0], ["O", "18f", 0.0304, 0.2213, 0.3985], ["O", "18f", 0.0372, 0.1949, 0.8869]], "relaxed_in": "r²SCAN+U (U = 1 eV on Np)", "starting_structure": "a calculated one from the Alexandria database"}, "ground_state": {"method": "r²SCAN+U", "program": "dft", "energy_above_hull_meV_per_atom": 0, "magnetic_order": "ferromagnetic", "kind_of_order_is_decided_in_this_method": false}, "notes_on_the_results": {"notes": ["In 10²¹ V/m², Vzz comes out as +53.0 (asymmetry 0.00) at Np. That isn't given as a value, since the f shell may be partly filled, and this calculation can't be relied on for which of its orbitals are filled.", "By Löwdin's projections, O1's p orbital along the axis of Vzz holds 1.66 electrons, and the two across it 1.69 each on average; O2's p orbital along the axis of Vzz holds 1.55 electrons, and the two across it 1.65 each on average. These counts move charge from anions to cations, so they compare only between sites with like neighbours, and to about 0.03 electron. In our tests an imbalance of under 0.2 electron followed the gradient poorly.", "The remaining notes are on the crystal's structure and ground state.", "The magnetic order is undecided, since the lowest states are too close to rank with confidence.", "The electrons with a U may settle in several states, and this is the lowest that a search found in this cell."]}, "run_times": {"this_property": ["r²SCAN+U single point with electric field gradients (19 atoms, 160 k-points, spin-polarised): 32 s on 16 vCPUs (Intel Xeon).", "r²SCAN+U single point (19 atoms, 160 k-points, spin-polarised): 46 s on 16 vCPUs (Intel Xeon).", "Together these used 21 vCPU-minutes."]}}